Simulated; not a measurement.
{"property": "capture of carriers at a defect's level", "host": "Hf₀.₅Zr₀.₅O₂ in hafnia's polar orthorhombic form, with Hf and Zr in alternate (001) planes", "formula": "HfZrO4", "space_group": "Pc", "defect": "W on a site of Hf next to an interstitial H", "symbol": "W_Hf–H_i", "level": "(+1/0)", "method": "Every value is calculated by DFT, and not measured, in our plane-wave PAW DFT code. Each is under its method's name: the screened hybrid HSE06; DD-r²SCAN, which is r²SCAN with a share of 1/ε∞ = 0.205 of unscreened exact exchange; the middle-range hybrid HISS; or plain r²SCAN, whose gap is too narrow. The cell has 144 sites, on r²SCAN's lattice, with one mean-value k-point and smooth cutoffs centred on 510 eV (HSE06 and HISS) and 540 eV (DD-r²SCAN and r²SCAN). Each charge's start came from a search of many sites, shapes and spins in r²SCAN and HSE06, on an earlier build. HSE06 relaxed those starts. To find two states that a downhill path joins, one charge's structure is then given the other charge and relaxed. Each method relaxed both states at those spins, and followed each along the line through the minima, with closed shells kept unpolarised. Lower electronic states were searched for at both minima's structures, and not at the other points. The points take a looser SCF tolerance than the default, which moved a test's energy by under 0.2 meV. Where the carrier leaves its orbital on the defect, the difference of the two curves is extended as a straight line. Levels have Kumagai and Oba's correction (Phys. Rev. B 89, 195205), and count from that method's own band edges. The ions beyond the cell are added, as a second vibration that a point charge displaces, to the relaxation energies, Huang–Rhys factors, light, barriers and cross-sections. Cross-sections follow Alkauskas, Yan and Van de Walle (Phys. Rev. B 90, 075202), on each method's anharmonic curves. All take HSE06's electron–phonon coupling with the bands within 26 meV of the edge, uncorrected for the cell's charge, and a point charge's Sommerfeld factor at HSE06's harmonic mean mass. That analysis is by our own code. There is no spin–orbit coupling, dispersion term, vibrational entropy or narrowing of the gap by vibrations.", "lab_check": {"result": "This kind missed most of the marks that were set before it was compared with measurements. Only its levels passed. The figures are HSE06's, mostly for Si, Ge and GaN, and no gate oxide or silicon nitride was checked.", "levels": "Passed in HSE06 and DD-r²SCAN, and missed in the other two. 55 of 57 were found, and missed by 0.13 eV on average (10% of the gap), and by up to 0.67. DD-r²SCAN's missed by 0.13, HISS's by 0.18 and r²SCAN's by 0.28. Differences within a host missed by 0.14 eV, which is 90% of their mean size, though those over 0.2 eV had the right sign in 93% of pairs. The only three in oxides (Ga₂O₃ and ZnO) were all about 0.4 eV too shallow (34 to 71% of their depth). HSE06's gaps of GaN and AlN are 8% too narrow, and the other hybrids' 5 to 16% too wide. Oxides' gaps may be further off.", "relaxation_energies": "Missed. 20 were too large by 0.17 eV on average (53% of the measured mean), as an offset and not a factor, and the other hybrids' were larger still. In GaN about 0.07 eV of that comes from how the measured ones are defined. Changes within a host were good to 28%, and those over 0.1 eV had the right sign in 96% of pairs. Ten phonon energies were 37% too low, largely as they leave out the ions beyond the cell.", "light": "Missed. All 16 energies were too low, by 0.45 eV on average (17%; DD-r²SCAN's missed by 12% and HISS's by 11%) and by up to 1.3 in ZnO, though changes over 0.2 eV within a host all had the right sign. Ten widths in GaN were within 11% on average, but their order was unreliable.", "cross_sections": "Missed badly. 30 of 44 got a value. The 16 that release under three times their relaxation energy were off by a median factor of 10, and by up to 10⁵. The other 14 were off by a median factor of about 6,000, and by up to 10¹⁰ or more, nearly all too low, as were all 7 at attractive centres.", "barriers": "Missed. The cross-sections' own had a value for only 11, which missed by 0.02 eV on average, or as much as their size. Of the 16 classical barriers on the curves, 8 were under 0.1 eV, and the rest were 0.12 to 2.3 eV. So a high barrier or a small cross-section here doesn't show that the real capture is slow."}, "known_error": "A random sample, of 69 levels of 25 defects, was repeated in HSE06 in a cell about twice as large, at one k-point. In gaps over 2 eV the levels moved by 0.3% of the gap on average, the relaxation energies by 1.5% of their mean and the barriers by 5% of theirs. In narrower gaps those were 1.3%, 7% and 27%, the last mostly in a few cases. Cross-sections typically moved under twofold, but at worst by over 10⁵ (in Ge). By the later, fuller set of those repeats, about one in nine distances between the minima, and one in seven Huang–Rhys factors, moved by 10% or more. Searching 26 crossings in all coordinates changed their barriers by about 20% of their mean, and lowered 5 by over 0.1 eV. In a small cell, VASP's HSE06 repeated 172 sums of the two relaxation energies to 0.3% of their mean in the wider gaps, and to 0.5% in the narrower. In one more it ended in another electronic state, and was 55% higher. A barrier that rests on an extended curve is rough. Searching 61 defects again, with three times the random moves, found a lower state at 7 of their 183 stable charges (4%).", "definitions": "Q is the mass-weighted distance along the straight line from the higher charge's minimum (x = 0) to the lower's (x = 1). A charge's relaxation energy is its energy at the other's structure above its own minimum. Its phonon energy is from the cell's curvature along Q about that minimum, and its Huang–Rhys factor counts the phonons in its relaxation. A barrier on the curves is the least classical energy at which the two states meet, with the carrier at its band's edge. Tunnelling or a crossing off the line can make a real activation energy far lower, and a repulsive centre's field adds to it. Marcus's is (released − λ)²/4λ, for the mean relaxation energy λ, where the two are within twofold. A capture is inverted if it releases more than the final charge's relaxation energy. Light's energies are vertical ones, between the level and that band's edge. They're given where they lie in the gap and both charges keep the carrier on the defect, and don't show that it glows. A width is at half height, for a Gaussian. It takes one vibration along the line for all those in the cell, and so is narrower than they would give wherever soft and stiff ones both take part. A cross-section is for direct capture by many phonons alone, into one final structure, and is the coefficient over √(3kT/m), with the density-of-states mass. It leaves out capture through excited or hydrogen-like states, other vibrations, Auger capture and light, so a real one can be far larger. The carrier is taken to be in its band, though many oxides trap holes by themselves. A host's atom between the sites, with an empty site beside it, has sometimes just swung aside by about 1 Å, with its bonds whole. A small v is a vacancy.", "notes_with_values_in_HSE06_unless_they_name_another_method": ["In this host HSE06 traps a hole with no defect, about 0.35 eV from its band's edge. So a defect binds one only by as much as its level is deeper than that.", "Some of these results are doubtful; see the notes after them."], "band_gap_eV": {"HSE06": 5.62, "DD-r²SCAN": 6.33, "HISS": 6.49, "r²SCAN": 4.47}, "level_above_valence_band_eV": {"HSE06": 4.92, "DD-r²SCAN": 5.3, "HISS": 5.62, "r²SCAN": 4.09}, "distance_between_the_minima_u½Å": {"HSE06": 2.95, "DD-r²SCAN": 3.82, "HISS": 3.3, "r²SCAN": 2.93}, "longest_move_of_an_atom_Å": {"HSE06": 0.2, "DD-r²SCAN": 0.24, "HISS": 0.22, "r²SCAN": 0.19}, "part_of_each_relaxation_energy_from_ions_beyond_the_cell_eV": 0.29, "states": [{"charge": 1, "net_spin_μB": 2, "structure_in_HSE06": "One W lies on a 7-fold site of Hf, with 7 O at 2.03 to 2.21 Å and 1 H at 2.40 Å. One H lies between the sites, with 1 O at 0.97 Å. Those two atoms are 2.40 Å apart.", "relaxation_energy_eV": {"HSE06": 1.14, "DD-r²SCAN": 1.38, "HISS": 1.31, "r²SCAN": 1.06}, "phonon_energy_meV": {"HSE06": 31, "DD-r²SCAN": 29, "HISS": 32, "r²SCAN": 30}, "Huang_Rhys_factor": {"HSE06": 31.0, "DD-r²SCAN": 41.0, "HISS": 36.0, "r²SCAN": 30.0}}, {"charge": 0, "net_spin_μB": 1, "structure_in_HSE06": "One W lies 0.30 Å from a 7-fold site of Hf, with 7 O at 2.00 to 2.51 Å and 1 H at 2.41 Å. One H lies between the sites, with 1 O at 0.97 Å. Those two atoms are 2.41 Å apart.", "relaxation_is_a_rough_one_from_an_extended_curve_in": "r²SCAN", "relaxation_energy_eV": {"HSE06": 0.78, "DD-r²SCAN": 0.9, "HISS": 0.88, "r²SCAN": 0.79}, "phonon_energy_meV": {"HSE06": 25, "DD-r²SCAN": 22, "HISS": 24, "r²SCAN": 23}, "Huang_Rhys_factor": {"HSE06": 23.0, "DD-r²SCAN": 32.0, "HISS": 28.0, "r²SCAN": 26.0}}], "electron_capture": {"reaction": "W_Hf–H_i(+1) + e⁻ → W_Hf–H_i(0)", "centre": "attractive", "energy_released_eV": {"HSE06": 0.7, "DD-r²SCAN": 1.03, "HISS": 0.87, "r²SCAN": 0.38}, "barrier_rests_on_an_extended_curve_in": "DD-r²SCAN and r²SCAN", "barrier_on_the_curves_eV": {"HSE06": 0.0, "DD-r²SCAN": 0.01, "HISS": 0.0, "r²SCAN": 0.06}, "Marcus's_barrier_eV": {"HSE06": 0.02, "DD-r²SCAN": 0.0, "HISS": 0.01, "r²SCAN": 0.08}, "emitted_light_eV": {"DD-r²SCAN": 0.13}, "absorbed_light_that_frees_the_carrier_eV": {"HSE06": 1.83, "DD-r²SCAN": 2.41, "HISS": 2.18, "r²SCAN": 1.43}, "doubts_on_the_cross_section": "A value over 2.4e-14 cm² passes what s-wave scattering allows at 300 K, so it only shows that the capture is very fast.", "direct_multiphonon_cross_section_at_300_K_cm²": {"HSE06": 1.3e-13, "DD-r²SCAN": 1.8e-13, "HISS": 1.6e-13, "r²SCAN": 1.3e-14}, "its_range_among_the_hybrids_in_decades": 0.1, "in_HSE06": {"coupling_eV_per_u½Å": 0.021, "coupling_taken_at": "W_Hf–H_i(0)", "Sommerfeld_factor_at_300_K": 9.2, "coefficient_at_300_K_cm³_per_s": 1.1e-06, "cross_section_cm²": {"150 K": 2.8e-13, "450 K": 7.5e-14}, "its_activation_energy_near_300_K_eV": -0.03}}, "hole_capture": {"reaction": "W_Hf–H_i(0) + h⁺ → W_Hf–H_i(+1)", "centre": "neutral", "energy_released_eV": {"HSE06": 4.92, "DD-r²SCAN": 5.3, "HISS": 5.62, "r²SCAN": 4.09}, "barrier_on_the_curves_eV": {"HSE06": "over 2.5", "DD-r²SCAN": "over 2.5", "HISS": "over 2.5"}, "Marcus's_barrier_eV": {"HSE06": "over 2.5", "DD-r²SCAN": "over 2.5", "HISS": "over 2.5", "r²SCAN": "over 2.5"}, "emitted_light_eV": {"HSE06": 3.78, "DD-r²SCAN": 3.92, "HISS": 4.31, "r²SCAN": 3.03}, "its_width_at_0_K_eV": {"HSE06": 0.52, "DD-r²SCAN": 0.51, "HISS": 0.53, "r²SCAN": 0.51}, "absorbed_light_that_frees_the_carrier_eV": {"DD-r²SCAN": 6.2}, "doubts_on_the_cross_section": "In HSE06 the capture releases over three times its relaxation energy, where one vibration gives far too little, and other routes usually take over.", "direct_multiphonon_cross_section_at_300_K_cm²": {"HSE06": "under 1e-24", "DD-r²SCAN": "under 1e-24", "HISS": "under 1e-24", "r²SCAN": "under 1e-24"}, "in_HSE06": {"coupling_eV_per_u½Å": 0.0055, "coupling_taken_at": "W_Hf–H_i(+1)", "Sommerfeld_factor_at_300_K": 1.0}}, "agreement_between_methods": {"the_level_lies": {"in the gap's upper half": "HSE06, DD-r²SCAN, HISS and r²SCAN"}, "the_lower_barrier_on_the_curves_is": {"the electron's": "HSE06, DD-r²SCAN, HISS and r²SCAN"}, "the_electron's_capture_is": {"not inverted": "HSE06, HISS and r²SCAN", "inverted": "DD-r²SCAN"}, "the_hole's_capture_is": {"inverted": "HSE06, DD-r²SCAN, HISS and r²SCAN"}, "range_of_λ_among_the_hybrids_as_percent_of_its_mean": 17}, "atoms_in_HSE06": {"orbital_that_takes_the_carrier": "By Löwdin's projections at x = 0.5 and one k-point, which can make like atoms differ, it has 60% on W1 (mostly d) and 12% on Zr2 (mostly d), and 3% on the half of the atoms that is furthest from the defect.", "bonds_and_near_distances_that_change_most_Å_from_+1_to_0": ["O8–W1 2.210 → 2.507", "Zr3–O6 2.271 → 2.128", "O8–Zr4 2.255 → 2.179", "Hf2–O8 2.166 → 2.095", "Zr2–O3 2.201 → 2.138", "O8–Zr5 2.158 → 2.095"], "columns": "atom | place at x = 0, in Å from the defect's middle | move to x = 1, in Å | moments at x = 0 and 1, in μB | Bader charges likewise", "nearest_atoms": ["W1 | 0.08 1.18 0.20 | 0.13 -0.03 0.10 | 1.53 0.94 | 2.50 2.12", "H1 | -0.08 -1.18 -0.20 | 0.02 -0.02 0.00 | 0.01 0.01 | 0.58 0.57", "O1 | -0.81 -0.62 -0.50 | 0.03 0.00 0.03 | 0.04 0.02 | -1.29 -1.29", "O2 | 1.00 -2.60 -1.14 | -0.01 -0.05 -0.01 | 0.00 0.00 | -1.40 -1.40", "O3 | 0.50 0.07 1.85 | 0.00 -0.01 0.10 | 0.03 0.02 | -1.33 -1.33", "O4 | -1.37 2.04 1.40 | -0.01 0.00 -0.01 | 0.05 0.03 | -1.34 -1.35", "O5 | 1.07 2.43 -1.11 | 0.03 -0.01 0.01 | 0.05 0.05 | -1.34 -1.37", "O6 | 1.24 2.44 1.39 | -0.04 0.17 0.10 | 0.05 0.00 | -1.34 -1.36", "O7 | 1.70 0.06 -0.56 | 0.02 -0.10 -0.10 | 0.04 0.01 | -1.35 -1.35", "O8 | -1.52 1.98 -1.11 | -0.08 0.10 -0.07 | 0.03 -0.01 | -1.35 -1.35", "Zr1 | -0.32 -1.70 -2.54 | 0.01 0.02 0.01 | 0.01 0.01 | 2.72 2.72", "O9 | 1.24 -2.63 1.38 | -0.01 0.01 -0.01 | 0.00 0.00 | -1.39 -1.40", "O10 | -1.60 -2.94 -1.15 | 0.00 0.01 0.01 | 0.00 0.00 | -1.39 -1.39", "Hf1 | -2.71 -1.69 0.17 | 0.01 0.01 0.00 | 0.01 0.00 | 2.78 2.77", "Zr2 | 2.30 1.04 2.67 | -0.04 0.03 -0.05 | 0.01 -0.10 | 2.75 2.65", "Zr3 | -0.35 3.43 2.68 | -0.02 0.00 -0.01 | 0.01 0.00 | 2.75 2.73", "Zr4 | -0.33 3.39 -2.41 | -0.01 -0.01 0.01 | 0.01 0.01 | 2.75 2.75", "Hf2 | -2.61 3.39 0.13 | 0.00 -0.01 -0.01 | 0.01 0.00 | 2.79 2.78", "Zr5 | -2.95 1.03 -2.41 | 0.00 0.02 0.00 | 0.01 0.00 | 2.74 2.74"]}, "curves_in_HSE06": {"columns": "x | Q in u½Å | the cell's energy in eV above its own minimum, of W_Hf–H_i(+1) | of W_Hf–H_i(0). Brackets mark a point that the curve leaves out, as one charge's electrons are changing their state there or before it, and a dash one that wasn't obtained.", "points": ["-1.41 | -4.17 | 2.644 | –", "-1.09 | -3.20 | 1.435 | –", "-0.75 | -2.20 | 0.628 | –", "-0.39 | -1.15 | 0.159 | (0.720)", "0.00 | 0.00 | 0.000 | 0.496", "0.25 | 0.74 | 0.058 | 0.304", "0.50 | 1.47 | 0.226 | 0.145", "0.75 | 2.21 | 0.493 | 0.038", "1.00 | 2.95 | 0.853 | 0.000", "1.48 | 4.37 | 1.811 | 0.163", "1.91 | 5.64 | 2.974 | 0.622", "2.34 | 6.91 | 4.437 | 1.418", "2.78 | 8.20 | 6.233 | 2.610"]}, "host_crystal": {"primitive_cell_Å": ["0.0000 5.0511 0.0000", "-0.0077 0.0000 5.0781", "5.2654 0.0000 -0.0080"], "supercell_matrix": [[-2, 1, -1], [1, -2, -1], [-1, -2, 1]], "nearest_image_Å": 12.5, "means_over_directions_in_r²SCAN": {"optical_permittivity": 4.88, "static_permittivity": 23.6, "mean_longitudinal_optical_phonon_meV": 83}, "masses_of_one_band_and_valley_in_HSE06": {"electron": {"density_of_states": 1.8, "harmonic_mean": 1.8}, "hole": {"density_of_states": 2.5, "harmonic_mean": 1.7}}}, "notes_on_the_results": {"notes_with_values_in_HSE06_unless_they_name_another_method": ["This W_Hf–H_i(0) lies 1.11 eV above the lowest that was found at that charge, and so is metastable. The level between the two charges' lowest states is at 3.81 eV from the valence band's edge.", "At its own structure W_Hf–H_i(0) has a lower electronic state than the one whose values are given: by 0.30 eV in DD-r²SCAN (net spin 3 μB)."]}, "run_times": ["HSE06 relaxation and search for lower electronic states in our DFT code, 4 runs (145 atoms): 37 to 71 s each on one H100.", "HSE06 in our DFT code: both charges' relaxations, the points of both curves, and the searches for lower electronic states (145 atoms): 333 s on one H100.", "HSE06 relaxation of the perfect supercell, and band edges in the primitive cell, in our DFT code (144 atoms): 24 s on one H200.", "HSE06 electron–phonon couplings with the band edges in our DFT code (145 atoms): 253 s on one H100.", "DD-r²SCAN in our DFT code: both charges' relaxations, the points of both curves, and the searches for lower electronic states (145 atoms): 529 s on one H100.", "DD-r²SCAN relaxation of the perfect supercell, and band edges in the primitive cell, in our DFT code (144 atoms): 24 s on one H200.", "HISS in our DFT code: both charges' relaxations, the points of both curves, and the searches for lower electronic states (145 atoms): 573 s on one H100.", "HISS relaxation of the perfect supercell, and band edges in the primitive cell, in our DFT code (144 atoms): 34 s on one H200.", "r²SCAN in our DFT code: both charges' relaxations, the points of both curves, and the searches for lower electronic states (145 atoms): 1,264 s on 32 vCPUs (AMD EPYC 9755).", "r²SCAN relaxation of the perfect supercell, and band edges in the primitive cell, in our DFT code (144 atoms): 17 s on 32 vCPUs (AMD EPYC)."]}